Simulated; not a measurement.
{"formula": "Sr2LaPaBi4", "space_group": "P2/m", "property": "orbital make-up of the electronic states", "method": {"name": "r²SCAN+rVV10, with Löwdin's projections of the states", "program": "our DFT code", "known_error": "In our tests on 61 crystals, our DFT code and VASP agreed within 0.05 eV on a centre and 1 point on a share nine times in ten, but another choice of orbitals often changes a share by 10 to 60% of itself, and typically moves a centre by 0.1 eV, or by 0.3 for an early metal's d and 0.7 for a metal's p."}, "notes": ["Our DFT code projects the states on free atoms' orbitals, made orthogonal by Löwdin's method, and our own script averages over energy, so counts and shares are approximate.", "A shell's centre is the mean energy of the middle 80% of its filled states, over all its element's atoms, and its marks are the means around their 10% and 90% points. Its count includes its share of the bonds, so a formally empty shell has one too.", "Energies are from the valence-band top, and states are counted down to −12 eV, or −17 for La 5d, Pa 6d, Bi 6s and Bi 6p. A shell may have gaps between its marks, so its centre is a mean and needn't be a level. Weight in a distant band can pull a mark far out, and the centre too.", "In reality the 5f states of Pa are much changed by spin–orbit coupling and by correlation, which are left out, so their figures are only a rough guide.", "The shares of the highest filled and the lowest empty state are means over any states that are degenerate with them. Those within 0.3 eV can differ, since a flatter band nearby can outweigh that state.", "The rest of the states lies in shells that aren't named, such as most elements' outer s, or in no orbital, as between the atoms. Most metals' empty p shells aren't projected on, so their neighbours' counts and shares take in part of that weight.", "The empty d shell of Sr is projected on for the shares, and not for the counts.", "The d shells of Sr, La and Pa are wide enough to take in part of the neighbours' states, so their weight in the filled states can be too high.", "The f shell of La is empty in the free atom, so its count is mixed in from other states, and its weight in the filled states depends much on the projection.", "These states are calculated without spin–orbit coupling, which would split Bi 6p, and could mix or swap the make-up of the band edges.", "The remaining notes are on the crystal's structure and ground state.", "Few compounds of Pa have been made, so a missing competing phase is likelier than usual.", "The ground state's two gaps alone don't show whether spin–orbit coupling has inverted the bands.", "Without spin–orbit coupling, the gap in r²SCAN+rVV10 of a compound of Pb, Bi or Po can be far wider than the real one, as it is in PbTe and Bi₂Te₃.", "With spin–orbit coupling a gap in r²SCAN+rVV10 is usually too narrow, unless the bands are inverted, so it needn't be nearer the real one than the gap without."], "values": {"filled_shells": {"La 5d": {"electrons_per_atom": 1.9, "centre_eV": null, "lower_mark_eV": null, "upper_mark_eV": -0.8}, "La 4f": {"electrons_per_atom": 0.2, "centre_eV": -0.91, "lower_mark_eV": -3.4, "upper_mark_eV": -0.3}, "Pa 6d": {"electrons_per_atom": 2.8, "centre_eV": null, "lower_mark_eV": null, "upper_mark_eV": -1.1}, "Pa 5f": {"electrons_per_atom": 1.6, "centre_eV": -0.86, "lower_mark_eV": -1.8, "upper_mark_eV": -0.4}, "Bi 6s": {"electrons_per_atom": 1.7, "centre_eV": -10.13, "lower_mark_eV": -10.5, "upper_mark_eV": -9.6}, "Bi 6p": {"electrons_per_atom": 4.0, "centre_eV": -1.57, "lower_mark_eV": -2.8, "upper_mark_eV": -0.6}}, "shares_within_0.3_eV_of_the_valence_band_top_percent": {"Bi 6p": 58, "Pa 5f": 23, "Sr 4d": 8, "La 4f": 4, "La 5d": 3, "Pa 6d": 3, "the rest": 2}, "shares_within_0.3_eV_of_the_conduction_band_bottom_percent": {"Pa 5f": 87, "Sr 4d": 4, "Pa 6d": 4, "La 5d": 3, "Bi 6p": 1, "the rest": 1}, "shares_of_the_highest_filled_state_percent": {"Bi 6p": 74, "Sr 4d": 13, "La 4f": 8, "Pa 6d": 3, "the rest": 2}, "shares_of_the_lowest_empty_state_percent": {"Pa 6d": 39, "Sr 4d": 37, "La 5d": 19, "Bi 6p": 2, "the rest": 3}}, "structure": {"cell": {"a": 8.076, "b": 4.673, "c": 8.121, "beta": 109.23}, "sites": [["Sr", "1a", 0, 0, 0], ["Sr", "1e", 0.5, 0.5, 0], ["La", "1f", 0, 0.5, 0.5], ["Pa", "1g", 0.5, 0, 0.5], ["Bi", "2m", 0.2588, 0, 0.7305], ["Bi", "2n", 0.271, 0.5, 0.2752]], "relaxed_in": "r²SCAN+rVV10", "starting_structure": "a calculated one from the Alexandria database"}, "ground_state": {"method": "r²SCAN+rVV10", "program": "our DFT code", "energy_above_hull_meV_per_atom": 14, "magnetic_order": "none"}, "notes_on_the_results": {"notes": ["Part of La 5d lies far down, among the s bands, which pull its lower mark down to −7.6 eV, and can pull its centre too, which comes out at −1.90 eV, so neither is given as a value.", "Part of Pa 6d lies far down, among the s bands, which pull its lower mark down to −8.9 eV, and can pull its centre too, which comes out at −2.50 eV, so neither is given as a value."]}, "run_times": {"this_property": ["Our DFT code, r²SCAN+rVV10 single point with density of states, 2 runs (8 atoms, 96 k-points, 768-point k-mesh for the density of states): 57 to 77 s each on 16 vCPUs (Intel Xeon).", "Of these, the runs added for the analysis of the shells (methods run: r²SCAN+rVV10) used 15 vCPU-minutes.", "Of these, the runs added for the analysis of the band edges (methods run: r²SCAN+rVV10) used 21 vCPU-minutes.", "A calculation may also rest on runs that weren't added for it."]}}